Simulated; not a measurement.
{"formula": "Cs2Ag2ZrS4", "space_group": "C222", "property": "band gap", "method": {"name": "HSE06, without phonons or spin–orbit coupling, but for the values that name the coupling", "program": "dft", "known_error": "In our tests on nine compounds of Cu with an early transition metal, HSE06 was usually too wide, by 0.3 eV on average, and in two such oxides of Ag it was within 0.25."}, "notes": ["Coordinates of k are in the reciprocal axes of the conventional cell."], "structure": {"cell": {"a": 6.103, "b": 13.83, "c": 6.093}, "sites": [["Cs", "4k", 0.25, 0.25, 0.2725], ["Ag", "2a", 0, 0, 0], ["Ag", "2c", 0.5, 0, 0.5], ["Zr", "2b", 0, 0.5, 0], ["S", "8l", 0.2291, 0.3977, 0.7723]], "relaxed_in": "r²SCAN+rVV10", "starting_structure": "a calculated one, made by putting other elements into a structure from the Materials Project or the Crystallography Open Database and relaxing it with the learned potential PET-OMat"}, "values": {"band_gap_eV": 3.08, "gap_type": "indirect", "valence_top_at": "zone-boundary point k = (0.5, 0.5, 0.5)", "conduction_bottom_at": "zone-boundary point k = (0, 1, 0)", "least_direct_gap_eV": 3.64, "least_direct_gap_at": "Γ", "band_gap_with_spin_orbit_eV": 3.07}, "ground_state": {"method": "r²SCAN+rVV10", "program": "dft", "energy_above_hull_meV_per_atom": 3, "band_gap_eV": 2.48, "magnetic_order": "none"}, "notes_on_the_results": {"notes": ["The gap with spin–orbit coupling is HSE06's, less the 0.01 eV that the coupling takes from the gap in r²SCAN on this structure."]}, "run_times": {"this_property": ["HSE06 single point with band energies (9 atoms, 36 k-points, bands at 3 k-points): 15 s on 16 vCPUs (AMD EPYC).", "r²SCAN single point, 2 runs (9 atoms): 9 s (36 k-points) and 16 s (144 k-points) on 4 vCPUs (Intel Xeon).", "r²SCAN single point with band energies, 2 runs (9 atoms, 36 k-points): 19 s (bands at 31 k-points) and 23 s (bands at 63 k-points) on 4 vCPUs (Intel Xeon).", "r²SCAN+SOC single point with band energies (9 atoms, 36 k-points, with a search for the band edges over many further k-points): 48 s on 16 vCPUs (Intel Xeon).", "Together these used 21 vCPU-minutes.", "Of these, the runs added for a study of the band edges with spin–orbit coupling (methods run: r²SCAN, r²SCAN+SOC) used 17 vCPU-minutes.", "A calculation may also rest on runs that weren't added for it."]}}